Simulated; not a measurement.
{"formula": "Zn3MnFe8O16", "space_group": "P-4m2", "property": "effective masses", "method": {"name": "r²SCAN+U without spin–orbit coupling or phonons, as the bare bands' conductivity masses, averaged over each edge's carriers at 300 K", "program": "The DFT code and BoltzTraP2 26.3.1"}, "notes": ["A carrier's mass is the harmonic mean over directions.", "The distance to the next band is the least at one k-point, among the states within 0.1 eV of the edge.", "The moments are held in their order, which a real crystal may have lost at 300 K. Another order, even of nearly the same energy, can halve or double a heavy mass.", "Values are capped at 50 mₑ. A heavier mass is only rough, and the interpolation's noise can make it far too light.", "The calculated cell is nearly 4 copies of a smaller one. That folds the bands, so the next band can be the same one, brought from another wavevector.", "These masses can depend strongly on the U, and with the same U two codes differed by a quarter in one of our tests. Real carriers in such a crystal may hop as small polarons, which are left out.", "The remaining notes are on the crystal's structure and ground state.", "In our tests on oxides, the gap in r²SCAN with a U missed measured ones by 0.5 eV on average, and was about as often too wide as too narrow.", "r²SCAN+U can choose the wrong magnetic order, or give one to a crystal that really has none."], "caution": "Some of these results are doubtful; see the notes after them.", "structure": {"cell": {"a": 5.987, "c": 8.477}, "sites": [["Zn", "1a", 0, 0, 0], ["Zn", "2g", 0, 0.5, 0.249], ["Mn", "1c", 0.5, 0.5, 0.5], ["Fe", "4j", 0.2494, 0, 0.3736], ["Fe", "4k", 0.249, 0.5, 0.8758], ["O", "4j", 0.2313, 0, 0.6148], ["O", "4j", 0.2692, 0, 0.1339], ["O", "4k", 0.2273, 0.5, 0.6373], ["O", "4k", 0.2705, 0.5, 0.1147]], "relaxed_in": "r²SCAN+U (U = 1.7 eV on Mn and 2.5 eV on Fe)", "starting_structure": "a calculated one from the Materials Project"}, "values": {"electron_mass_mₑ": 2.5, "electron_masses_by_direction_mₑ": {"in the ab plane": 1.7, "along c": "over 50"}, "electron_density_of_states_mass_mₑ": 2.5, "effective_density_of_conduction_states_at_300_K_per_cm3": 9.9e+19, "distance_to_the_next_conduction_band_of_its_spin_eV": 0.04, "hole_mass_mₑ": 3.1, "hole_masses_by_direction_mₑ": {"in the ab plane": 2.0, "along c": "over 50"}, "hole_density_of_states_mass_mₑ": 9.0, "effective_density_of_valence_states_at_300_K_per_cm3": 6.8e+20, "distance_to_the_next_valence_band_of_its_spin_eV": 0.0}, "ground_state": {"method": "r²SCAN+U", "program": "dft", "energy_above_hull_meV_per_atom": 0, "magnetic_order": "antiferromagnetic"}, "notes_on_the_results": {"notes": ["Electrons: 1.68 mₑ in the ab plane and 1100 along c, with a harmonic mean of 2.51. Their density-of-states mass, with all bands and valleys, is 2.49 mₑ. At the edge's own wavevector, the next band of its spin lies 0.08 eV higher. Among the states within 0.1 eV of the edge, that vertical distance falls to about 0.04 eV.", "Holes: 2.03 mₑ in the ab plane and over 3600 along c, with a harmonic mean of 3.05. Their density-of-states mass, with all bands and valleys, is 9.03 mₑ. Two bands of one spin meet at the edge, to within 5 meV."], "on_the_method": {"known_error": "We have no test on magnets or on bands as narrow as its holes', whose masses depend strongly on the functional and the U, and whose real carriers often hop as small polarons."}}, "run_times": {"this_property": ["r²SCAN+U single point with band energies, 8 runs (56 atoms, 100 k-points, spin-polarised): from 46 s (bands at 1 k-point) to 7.0 min (bands at 160 k-points) on 16 vCPUs (AMD EPYC), summing to 38 min.", "BoltzTraP2, band interpolation and Boltzmann transport (56 atoms, 34 bands, 273 irreducible k-points): 8 s on 4 vCPUs (AMD EPYC).", "Together these used 10 vCPU-hours."]}}